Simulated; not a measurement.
{"formula": "ZnGeP2", "space_group": "I-42d", "property": "an insulator's gap by self-consistent GW, with excitons in the screening", "method": {"name": "QSGW with the vertex, starting from the crystal as relaxed in r²SCAN", "program": "VASP 6.6.1; our DFT code", "as_run": ["QSGW with the vertex, by VASP on top of our DFT code's G₀W₀, on the structure that r²SCAN relaxed in our DFT code, without spin–orbit coupling or phonons. Starting from HSE06, the levels and orbitals are iterated in both G and the screening, first plainly and then with the attraction between electrons and holes in the screening."], "by_quantity": ["band gap, least direct gap: QSGW with the vertex"], "in_general": "Quasiparticle self-consistent GW, with a vertex that adds the attraction between electrons and holes to its screening, and so removes most of plain QSGW's excess. A like method missed measured gaps by 0.3 eV on average over 101 crystals (Großmann and colleagues, 2025). Spin–orbit coupling and phonons, which both narrow gaps, are left out. Our DFT code calculates the first step and VASP the further cycles. Our own scripts extrapolate the first step in plane waves and k-points, add the cycles' change, corrected for their coarse mesh, and interpolate onto denser bands.", "caveats": ["The vertex's step is from 8 k-points, with 33 filled bands and 37 empty ones. The numerical error is about ±0.12 eV, its largest part from the vertex's bands and cycles."]}, "notes": ["QSGW with the vertex, by VASP on top of our DFT code's G₀W₀, on the structure that r²SCAN relaxed in our DFT code, without spin–orbit coupling or phonons. Starting from HSE06, the levels and orbitals are iterated in both G and the screening, first plainly and then with the attraction between electrons and holes in the screening.", "The attraction between electrons and holes makes the electrons screen more strongly, and that is what narrows the gap."], "values": {"band_gap_by_QSGW_with_the_vertex_in_eV": 2.08, "least_direct_gap_by_QSGW_with_the_vertex_in_eV": 2.17}, "structure": {"cell": {"a": 5.447, "c": 10.73}, "sites": [["Zn", "4a", 0, 0, 0], ["Ge", "4b", 0, 0, 0.5], ["P", "8d", 0.2542, 0.25, 0.125]], "relaxed_in": "r²SCAN", "starting_structure": "a measured one from the Crystallography Open Database"}, "notes_on_the_results": {"notes": ["Band gap by QSGW with the vertex: 2.08 eV, indirect, from Γ to a point near k = (0.14, 0, 1). The least direct gap is 2.17 eV, at Γ. Here k is in the reciprocal axes of the conventional cell.", "Between the two edge states HSE06 gives a gap of 1.90 eV, one step of GW from it gives 2.15, QSGW gives 2.24 and QSGW with the vertex gives 2.08."], "on_the_method": {"uncertainty_of_the_calculation": {"band gap": "0.12 eV"}}}, "run_times": {"this_calculation": ["Our DFT code, G₀W₀@HSE06 quasiparticle energies with their ground state (8 atoms, 32 k-points, 397 bands, 100 eV screening cutoff): 4.9 min on 4 vCPUs (Intel Xeon).", "Our DFT code, G₀W₀@HSE06 quasiparticle energies with their ground state (8 atoms, 108 k-points, 397 bands, 100 eV screening cutoff): 9.8 min on 16 vCPUs (Intel Xeon).", "Our DFT code, G₀W₀@r²SCAN quasiparticle energies with their ground state, 4 runs (8 atoms, 4 k-points): from 15 s (397 bands, 100 eV screening cutoff) to 5.2 min (1,559 bands, 260 eV screening cutoff) on 4 vCPUs (Intel Xeon), summing to 8.4 min.", "Our DFT code, r²SCAN single point with band energies, 2 runs (8 atoms, 75 k-points): 3 s (bands at 1 k-point) and 5 s (bands at 22 k-points) on 4 vCPUs (Intel Xeon)."]}}